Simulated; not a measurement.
{"formula": "FeRu3Ir4", "space_group": "C2/m", "property": "altermagnetism and spin splitting", "method": {"name": "r²SCAN", "program": "dft", "known_error": "Its classing of a given order agreed with a second analysis for all 137 antiferromagnets in our tests, so it is as sure as the calculated order and structure."}, "notes": ["The values leave out spin–orbit coupling.", "The remaining notes are on the crystal's structure and ground state.", "r²SCAN puts the magnetic metals Cr, Fe and Co too low in energy beside many of their compounds, so one that has been made can seem unstable, most of all where that element is among its competing phases.", "r²SCAN can give a metal moments that are too large, or that the real one lacks, and can choose the wrong order."], "values": {"is_altermagnet": false, "largest_spin_moment_within_a_sphere_μB": 3.14}, "structure": {"cell": {"a": 17.651, "b": 2.694, "c": 4.644, "beta": 94.79}, "sites": [["Fe", "2a", 0, 0, 0], ["Ru", "2d", 0, 0.5, 0.5], ["Ru", "4i", 0.2483, 0, 0.7524], ["Ir", "4i", 0.1246, 0, 0.3777], ["Ir", "4i", 0.3751, 0, 0.1237]], "relaxed_in": "r²SCAN", "starting_structure": "a calculated one from the Alexandria database"}, "ground_state": {"method": "r²SCAN", "program": "dft", "energy_above_hull_meV_per_atom": 74, "magnetic_order": "antiferromagnetic"}, "notes_on_the_results": {"notes": ["In the calculated order, spins are parallel out to 2.69 Å, and opposed in all of the Fe–Fe pairs at 4.64 Å and in all at 5.37 Å. The real crystal's pattern can be another.", "It isn't an altermagnet, since a translation takes one spin's atoms to the other's, which makes the two spins' bands the same at every k-point. None of the orders that were searched is one."]}}